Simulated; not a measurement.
{"formula": "C7H4EuO5P", "space_group": "Pna2_1", "property": "electric field gradients and quadrupole couplings", "method": {"name": "r²SCAN+rVV10", "program": "dft", "known_error": "In our tests on 74 crystals, none a known magnet or with a U, 83 quadrupole couplings lay typically 10% from the measured ones, but small ones can be far off, and in four salts with nearly degenerate d orbitals Fe's Mössbauer splittings were mostly 1.6 to 3 times too large."}, "notes": ["The gradients are for atoms at rest. Vzz is the tensor's principal value of largest size. A coupling is the size of eQVzz/h, for the isotope's tabulated quadrupole moment Q (Stone, IAEA, INDC(NDS)-0833, 2021). A site's number counts its element's sites in the structure's order.", "Spin–orbit coupling is left out, which can move the gradients at and beside Eu. In our tests it moved some heavy elements' by next to nothing, and Bi's in Bi₂Se₃ by over half.", "The gradients are those of the magnetic state, whose order, uneven filling of the orbitals or slight distortion can give a site a gradient or an asymmetry that the structure's symmetry forbids. Where it makes a site's atoms differ, the largest is given. An NQR line leaves out the hyperfine field of that order, which would split it.", "Our tests had no ²H. Where water or a CH₃, NH₃ or NH₄ group turns, a measured coupling is an average, and can be far smaller.", "The remaining notes are on the crystal's structure and ground state.", "r²SCAN puts Eu's filled 4f levels too high, which narrows the gap of a compound of divalent Eu or closes it, and its volume can be 5% too small. It also binds trivalent Eu too weakly, by about 0.6 eV for each Eu atom beyond its usual error, in our test against measurement.", "Beside the open 4f shell of trivalent Ce, Eu or Yb, the gap in r²SCAN+rVV10 usually opens at the 4f levels, and was 4 to 8 times too narrow in our tests on five oxides.", "r²SCAN+rVV10 can choose the wrong magnetic order, or give one to a crystal that really has none."], "caution": "The crystal's structure or ground state is in some doubt; see the notes after the results.", "structure": {"cell": {"a": 20.193, "b": 5.594, "c": 7.064}, "sites": [["Eu", "4a", 0.0263, 0.141, -0.0171], ["H", "4a", 0.1483, 0.8923, 0.3987], ["H", "4a", 0.1822, 0.6176, 0.5632], ["H", "4a", 0.1964, 0.0455, 0.0535], ["H", "4a", 0.2307, 0.3191, 0.9041], ["C", "4a", 0.133, 0.6368, 0.9793], ["C", "4a", 0.1573, 0.2606, 0.4815], ["C", "4a", 0.1822, 0.0341, 0.4384], ["C", "4a", 0.2013, 0.4442, 0.524], ["C", "4a", 0.2062, 0.677, 0.9812], ["C", "4a", 0.2309, 0.9036, 0.0206], ["C", "4a", 0.2502, 0.4922, 0.9412], ["P", "4a", 0.0692, 0.3024, 0.4832], ["O", "4a", 0.0414, 0.1598, 0.6525], ["O", "4a", 0.042, 0.1679, 0.3095], ["O", "4a", 0.0537, 0.5671, 0.4877], ["O", "4a", 0.1115, 0.4251, 0.9692], ["O", "4a", 0.0968, 0.8197, 0.9884]], "relaxed_in": "r²SCAN+rVV10", "starting_structure": "a measured one from the Crystallography Open Database"}, "values": {"sites": {"Eu": {"Vzz_1e21_V_per_m2": null}, "H1": {"Vzz_1e21_V_per_m2": 2.8, "asymmetry": 0.07, "isotope": "2H", "quadrupole_coupling_size_MHz": 0.193, "highest_NQR_line_MHz": 0.148}, "H2": {"Vzz_1e21_V_per_m2": 2.89, "asymmetry": 0.04, "isotope": "2H", "quadrupole_coupling_size_MHz": 0.2, "highest_NQR_line_MHz": 0.152}, "H3": {"Vzz_1e21_V_per_m2": 2.85, "asymmetry": 0.04, "isotope": "2H", "quadrupole_coupling_size_MHz": 0.197, "highest_NQR_line_MHz": 0.15}, "H4": {"Vzz_1e21_V_per_m2": 2.92, "asymmetry": 0.03, "isotope": "2H", "quadrupole_coupling_size_MHz": 0.201, "highest_NQR_line_MHz": 0.153}, "C1": {"Vzz_1e21_V_per_m2": 3.75, "asymmetry": 0.45}, "C2": {"Vzz_1e21_V_per_m2": 2.83, "asymmetry": 0.21}, "C3": {"Vzz_1e21_V_per_m2": 2.98, "asymmetry": 0.05}, "C4": {"Vzz_1e21_V_per_m2": 3.12, "asymmetry": 0.07}, "C5": {"Vzz_1e21_V_per_m2": 2.45, "asymmetry": 0.58}, "C6": {"Vzz_1e21_V_per_m2": 3.44, "asymmetry": 0.03}, "C7": {"Vzz_1e21_V_per_m2": 3.45, "asymmetry": 0.06}, "P": {"Vzz_1e21_V_per_m2": 2.08, "asymmetry": 0.73}, "O1": {"Vzz_1e21_V_per_m2": 7.7, "asymmetry": 0.21, "Vzz_axis": "towards a neighbouring P", "isotope": "17O", "quadrupole_coupling_size_MHz": 4.77, "highest_NQR_line_MHz": 1.42}, "O2": {"Vzz_1e21_V_per_m2": 7.74, "asymmetry": 0.12, "Vzz_axis": "towards a neighbouring P", "isotope": "17O", "quadrupole_coupling_size_MHz": 4.79, "highest_NQR_line_MHz": 1.43}, "O3": {"Vzz_1e21_V_per_m2": 7.8, "asymmetry": 0.1, "Vzz_axis": "towards a neighbouring P", "isotope": "17O", "quadrupole_coupling_size_MHz": 4.83, "highest_NQR_line_MHz": 1.45}, "O4": {"Vzz_1e21_V_per_m2": -12.2, "asymmetry": 0.7, "Vzz_axis": "at 87° to its shortest bond (to C)", "isotope": "17O", "quadrupole_coupling_size_MHz": 7.57, "highest_NQR_line_MHz": 2.1}, "O5": {"Vzz_1e21_V_per_m2": -13.2, "asymmetry": 0.64, "Vzz_axis": "at 90° to its shortest bond (to C)", "isotope": "17O", "quadrupole_coupling_size_MHz": 8.2, "highest_NQR_line_MHz": 2.3}}}, "ground_state": {"method": "r²SCAN+rVV10", "program": "dft", "energy_above_hull_meV_per_atom": 197, "magnetic_order": "ferromagnetic", "kind_of_order_is_decided_in_this_method": false}, "notes_on_the_results": {"notes": ["In 10²¹ V/m², Vzz comes out as +9.31 (asymmetry 0.20) at Eu. That isn't given as a value, since the f shell isn't half full, and this calculation can't be relied on for which of its orbitals are filled.", "By Löwdin's projections, O3's p orbital along the axis of Vzz holds 1.55 electrons, and the two across it 1.76 each on average; O4's p orbital along the axis of Vzz holds 1.80 electrons, and the two across it 1.51 each on average; O5's p orbital along the axis of Vzz holds 1.82 electrons, and the two across it 1.51 each on average. These counts move charge from anions to cations, so they compare only between sites with like neighbours, and to about 0.03 electron. In our tests such counts followed large changes of a gradient, but not always those of about 10%.", "The remaining notes are on the crystal's structure and ground state.", "The crystal's relaxation moved far from the starting structure.", "Its Eu has a moment of about 6 μB, which marks it as trivalent, or nearly so. The real trivalent ion has no moment in its ground state, since its orbital moment, which is left out here, cancels its spin. r²SCAN+rVV10 also puts its one empty majority-spin 4f level at or just above the Fermi level, which closes any real gap or makes it far too narrow.", "The magnetic order is undecided, since the lowest states are too close to rank with confidence."]}, "run_times": {"this_property": ["r²SCAN+rVV10 single point with electric field gradients (72 atoms, 48 k-points, spin-polarised): 7.0 min on 16 vCPUs (AMD EPYC).", "r²SCAN+rVV10 single point (72 atoms, 48 k-points, spin-polarised): 8.3 min on 16 vCPUs (AMD EPYC).", "Together these used 4.1 vCPU-hours."]}}